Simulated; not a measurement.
{"film": "amorphous In–Ga–Zn oxide (In:Ga:Zn = 1:1:2)", "defect": "an oxygen vacancy", "method": "Plane-wave PAW DFT in VASP 6.6.1, with the potentials In_d, Ga_d_GW, Zn, O and H, at 450 eV, in a periodic amorphous cell of about 72 metal atoms, made self-consistent at the one k-point (¼, ¼, ¼). Each run begins with a rough one in PBEsol, which in a charged cell gives a BRMIX warning, as it starts from neutral atoms. Every run is a single point at a structure that r²SCAN relaxed in our DFT code, in a cell that a learned potential had quenched. A defect's structure is a minimum from a search about one site. It needn't be the lowest there, nor its charge the stable one. The cell has one defect for about 100 O, and a uniform background cancels any charge. Its O are matched to the perfect film's by the least movement, which also names any vacant site, and a distance from the defect is from the nearest of that site and its H. The O K edge is the absorption of X-rays by one O's 1s electron, in the dipole approximation, as the mean of three polarisations. The cell is made self-consistent, without spin, with a whole 1s electron or half of one taken from that O and from the cell, in the meta-GGA r²SCAN or LAK. With that density held, the empty levels are found at four special k-points. A line's energy is its level, plus the cost in total energy of the whole hole in the same functional, plus one constant for each method, which puts crystalline ZnO's highest peak at 537.6 eV, the median of seven published spectra, which span 1.1 eV. Lines are Gaussians, 1 eV wide at half height, and there are no vibrations or excitations of a second electron. Everything is for 528 to 548 eV. The edge is where the cross-section first reaches 0.25 Mb, the mean energy is weighted by it, and a peak is a maximum that stands out by 3% of the highest. An initial-state shift is the depth of r²SCAN's 1s level with no hole, less the mean in the perfect cell. For that, the levels of the half of the atoms that lie furthest from the defect are aligned with the perfect cell's. The O is the hydroxyl's, or at a vacancy the one within 4 Å whose level the vacancy changes most, up or down. It's compared with the O at the same site of the perfect film. A film's spectrum would be the mean over all its O. The initial-state shifts aren't corrected for the charged defect's periodic images or background. In, Ga and Zn count as bonded to O within 2.65, 2.35 and 2.5 Å, and to H within 2.45, 2.2 and 2.25, and H to O within 1.3.", "film's_making": "The film is modelled by 8 cubic, periodic and stoichiometric cells of 162 atoms, with no surface and no hydrogen of their own. A learned potential cooled each from a melt, at 30 K/ps from 1,900 to 700 K, at no pressure. Most compositions were cooled more slowly, but those like this one then tend to crystallise. r²SCAN relaxed the cells to zero pressure, though a cube keeps a shear stress of about 1 GPa, and aged them: it put a vacancy (neutral, and +2) or a proton at each O, or a hydride beside each metal atom, relaxed, undid that and relaxed again, and kept any form that was over 0.04 eV lower with no O–O or metal–metal bond. A wider search can still find lower ones. A sputtered or ALD film isn't made so, and its structure may differ.", "known_errors": "At three sites in r²SCAN with a whole hole, a 3×3×3 mesh in place of the four k-points changed the cross-section by 1% on average, and moved the edge and peaks by at most 0.1 eV, though a faint peak can come or go. No larger cell was tried, and no second code has repeated a spectrum.", "lab_check": "Six measured peaks of crystalline β-Ga₂O₃, In₂O₃ and Mg(OH)₂ were compared with our nearest ones. On the scale that we had fixed beforehand, from the highest peaks of ZnO and MgO, r²SCAN's with a whole hole were 1.0 eV off on average, or 30% of the peaks' spacing, which misses our bar of 15%. That matched different peaks of MgO, so after seeing the spectra we set the scale here on ZnO alone. On it the miss is 0.5 eV (15%) with a whole hole in either functional, which is no fresh test. Half a hole does as well on the oxides, but gives no separate first peak in the hydroxide. The heights weren't checked, and we found no measured spectrum of a film like these or of a defect.", "series": "O K edges: oxygen vacancies in amorphous In–Ga–Zn oxide (In:Ga:Zn = 1:1:2)", "cell": {"name": "cell 5, site 159", "atoms_with_no_defect": "In18 Ga18 Zn36 O90", "side_Å": 12.83, "film's_density_g/cm³": 5.67}, "charge": "+2", "metals_about_the_vacant_site_in_the_perfect_film": "Zn4", "atoms_within_4_Å_of_the_defect_or_described_below,_by_their_numbers_in_this_cell,_xyz_in_Å": "the vacant site: 0.00 0.00 0.00; O 130: -1.60 -0.68 -1.12; Zn 43: 0.00 -1.40 -1.76; Zn 63: 2.17 -0.18 1.19; Zn 57: -2.46 -0.61 0.55; O 76: 3.04 -0.33 -0.48; O 137: 1.62 -1.92 1.96; O 98: 1.80 1.36 2.26; O 152: -1.86 -1.86 1.91; O 88: 0.80 -0.27 -3.22; Ga 35: -0.15 -2.60 2.10; O 114: 1.47 -2.68 -1.39; O 105: -2.81 0.87 1.74; O 87: 1.36 2.86 -1.37; O 97: -2.01 2.84 -0.56; Ga 34: -2.23 2.58 1.25; Zn 39: -0.51 3.24 -1.60; Zn 67: -2.05 -0.27 3.17; O 119: -0.41 0.52 3.76; Ga 21: 0.33 2.07 3.21; O 136: -0.73 3.13 2.14; Zn 50: -3.32 -0.94 -1.91; Ga 25: 3.20 -2.02 -1.15", "O": "atom 87", "is": "the most changed O within 4 Å", "neighbours_(and_how_many_O_each_metal_has)": "Ga at 1.83 Å (4 O), Zn at 1.92 Å (4 O), Zn at 1.92 Å (4 O)", "from_the_defect_Å": 3.45, "in_the_perfect_film": "Ga at 1.87 Å (4 O), Zn at 1.90 Å (3 O), Zn at 2.00 Å (4 O), Zn at 2.38 Å (4 O)", "moved_from_there_Å": 0.21, "initial-state_shift_in_r²SCAN_eV": -0.03, "of_which_the_change_from_the_perfect_film_eV": -0.72, "absorption_in_the_perfect_film": {"cross-section_in_Mb_at_every_0.5_eV_from_528_eV": {"r²SCAN, whole hole": "0.00 0.00 0.00 0.00 0.00 0.00 0.00 0.02 0.06 0.17 0.36 0.70 1.10 1.30 1.38 1.40 1.26 1.15 1.02 0.78 0.57 0.50 0.46 0.40 0.34 0.31 0.32 0.30 0.30 0.31 0.34 0.37 0.39 0.40 0.39 0.39 0.43 0.42 0.39 0.36 0.31", "r²SCAN, half a hole": "0.00 0.00 0.00 0.00 0.00 0.00 0.01 0.04 0.10 0.19 0.33 0.56 0.78 0.96 1.21 1.42 1.51 1.59 1.53 1.19 0.88 0.73 0.65 0.56 0.47 0.45 0.40 0.38 0.38 0.40 0.42 0.44 0.46 0.45 0.44 0.49 0.50 0.47 0.43 0.35 0.32", "LAK, whole hole": "0.00 0.00 0.00 0.00 0.00 0.00 0.01 0.03 0.08 0.20 0.42 0.79 1.14 1.29 1.37 1.34 1.18 1.08 0.95 0.72 0.51 0.45 0.43 0.39 0.33 0.31 0.32 0.30 0.29 0.31 0.33 0.36 0.38 0.39 0.38 0.39 0.42 0.40 0.37 0.34 0.29"}, "peaks_in_eV_(and_Mb)": {"r²SCAN, whole hole": "535.3 (1.41), 546.2 (0.43)", "r²SCAN, half a hole": "536.7 (1.60), 545.8 (0.50)", "LAK, whole hole": "535.2 (1.38), 546.0 (0.42)"}, "edge_eV": {"r²SCAN, whole hole": 532.75, "r²SCAN, half a hole": 532.76, "LAK, whole hole": 532.63}, "mean_energy_eV": {"r²SCAN, whole hole": 538.46, "r²SCAN, half a hole": 538.77, "LAK, whole hole": 538.38}}, "absorption_with_the_defect": {"cross-section_in_Mb_at_every_0.5_eV_from_528_eV": {"r²SCAN, whole hole": "0.00 0.00 0.00 0.00 0.00 0.01 0.05 0.12 0.21 0.36 0.56 0.78 0.99 1.16 1.24 1.09 0.94 0.90 0.83 0.73 0.66 0.59 0.49 0.40 0.34 0.33 0.32 0.31 0.32 0.33 0.36 0.41 0.43 0.44 0.46 0.46 0.44 0.46 0.48 0.45 0.40", "r²SCAN, half a hole": "0.00 0.00 0.00 0.00 0.01 0.03 0.07 0.13 0.23 0.35 0.47 0.58 0.71 0.95 1.16 1.24 1.28 1.24 1.12 1.02 0.93 0.82 0.67 0.54 0.46 0.42 0.39 0.40 0.40 0.42 0.46 0.47 0.47 0.52 0.53 0.51 0.51 0.54 0.52 0.47 0.44", "LAK, whole hole": "0.00 0.00 0.00 0.00 0.00 0.02 0.06 0.13 0.23 0.40 0.60 0.80 1.02 1.19 1.20 1.04 0.96 0.91 0.77 0.63 0.57 0.52 0.46 0.39 0.34 0.32 0.32 0.30 0.31 0.33 0.37 0.40 0.40 0.42 0.45 0.44 0.43 0.46 0.47 0.43 0.39"}, "peaks_in_eV_(and_Mb)": {"r²SCAN, whole hole": "534.9 (1.24), 547.0 (0.48)", "r²SCAN, half a hole": "536.0 (1.28), 546.5 (0.54)", "LAK, whole hole": "534.8 (1.23), 546.8 (0.47)"}, "edge_eV": {"r²SCAN, whole hole": 532.18, "r²SCAN, half a hole": 532.08, "LAK, whole hole": 532.08}, "mean_energy_eV": {"r²SCAN, whole hole": 538.66, "r²SCAN, half a hole": 538.94, "LAK, whole hole": 538.58}}, "change_from_the_perfect_film_eV": {"edge": {"r²SCAN, whole hole": -0.57, "r²SCAN, half a hole": -0.68, "LAK, whole hole": -0.55}, "mean energy": {"r²SCAN, whole hole": 0.2, "r²SCAN, half a hole": 0.17, "LAK, whole hole": 0.2}}, "run_times": ["r²SCAN ground state, with core levels and field gradients, in VASP, 2 runs (161 to 162 atoms): 559 to 824 s each on 16 vCPUs (AMD EPYC).", "r²SCAN single point with a core hole, and its absorption at that density, in VASP, 2 runs (161 to 162 atoms): 2,367 to 2,619 s each on 16 vCPUs (AMD EPYC).", "r²SCAN single point with half a core hole, and its absorption at that density, in VASP, 2 runs (161 to 162 atoms): 1,656 to 2,045 s each on 16 vCPUs (AMD EPYC, Intel Xeon).", "LAK single point with a core hole, and its absorption at that density, in VASP, 2 runs (161 to 162 atoms): 1,961 to 2,840 s each on 16 vCPUs (AMD EPYC, Intel Xeon).", "LAK ground state, with core levels and field gradients, in VASP, 2 runs (161 to 162 atoms): 550 to 755 s each on 16 vCPUs (AMD EPYC)."]}